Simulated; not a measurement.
{"formula": "AmP3O9", "space_group": "C222_1", "property": "band gap", "method": {"name": "HSE06, without phonons or spin–orbit coupling", "program": "our DFT code", "known_error": "We have no test on such magnets, and in our tests on four magnetic dioxides of actinides HSE06 missed the measured gap by 0.3 eV on average."}, "notes": ["With americium this gap may depend on the code: in our one test, of its diiodide, VASP's was 0.4 eV narrower than our DFT code's.", "Spin–orbit coupling, which is left out, splits a partly filled f shell, and may change this gap markedly.", "Coordinates of k are in the reciprocal axes of the conventional cell.", "The remaining notes are on the crystal's structure and ground state.", "Nearly all the compounds of Am from which the hull is built are copies of like elements' compounds, so a missing competing phase is likelier than usual.", "A partly filled 5f shell has several states in r²SCAN, and a calculation can end in one that is up to 0.1 eV per atom above the lowest, with another gap and another ranking of the magnetic orders. In our tests against measurement, r²SCAN bound trivalent americium too weakly, by about 0.8 eV for each Am atom, and tetravalent by 0.4. So it can make americium divalent where it really isn't.", "The ground state's moments on americium are the spins alone, without the orbital moments that spin–orbit coupling brings. In trivalent americium, the usual kind, the orbital moment cancels the spin, so americium may really have no moment.", "r²SCAN puts the filled 5f levels of americium too high and the empty ones too low, so the real gap may be much wider than r²SCAN's, as it was by 1.5 to 2 eV in our tests of three dioxides.", "r²SCAN can choose the wrong magnetic order, or give one to a crystal that really has none."], "caution": "The crystal's structure or ground state is in some doubt; see the notes after the results.", "structure": {"cell": {"a": 8.554, "b": 11.169, "c": 7.33}, "sites": [["Am", "4a", 0.1253, 0, 0], ["P", "4a", 0.7458, 0, 0], ["P", "8c", 0.0117, 0.3242, 0.5471], ["O", "4b", 0, 0.6247, 0.25], ["O", "8c", 0.0179, 0.1938, 0.959], ["O", "8c", 0.1345, 0.3909, 0.0451], ["O", "8c", 0.1578, 0.3712, 0.4648], ["O", "8c", 0.1577, 0.0211, 0.3318]], "relaxed_in": "r²SCAN", "starting_structure": "a guess, made by putting other elements into another crystal's structure, with its cell estimated from like compounds, by learned potentials and a fit to DFT's volumes"}, "values": {"band_gap_eV": 3.61, "gap_type": "indirect", "valence_top_at": "zone-boundary point k = (0, 0, 0.5)", "conduction_bottom_at": "zone-boundary point k = (0, 1, 0)", "least_direct_gap_eV": 3.67, "least_direct_gap_at": "zone-boundary point k = (0, 0, 0.5)", "band_gap_with_spin_orbit_eV": null}, "ground_state": {"method": "r²SCAN", "program": "our DFT code", "energy_above_hull_meV_per_atom": 0, "band_gap_eV": 0.73, "band_gap_with_spin_orbit_eV": 0.59, "magnetic_order": "antiferromagnetic", "kind_of_order_is_decided_in_this_method": false}, "notes_on_the_results": {"notes": ["HSE06 with spin–orbit coupling isn't set up here for magnets. The change that the coupling makes in r²SCAN would leave a gap of 3.46 eV, but what it does to this partly filled shell there needn't hold in HSE06.", "The remaining notes are on the crystal's structure and ground state.", "The magnetic order is undecided, since the lowest states are too close to rank with confidence."]}, "run_times": {"this_property": ["Our DFT code, HSE06 single point with band energies, 2 runs (26 atoms, 3×3×3 k-mesh, bands at 5 k-points, spin-polarised): 13 to 17 min each on 16 vCPUs (Intel Xeon).", "Our DFT code, PBEsol+U single point, 2 runs (26 atoms, 8 k-points, spin-polarised): 37 to 38 s each on 4 vCPUs (Intel Xeon).", "Our DFT code, PBEsol+U search for the lowest filling of the orbitals (26 atoms, 8 k-points, spin-polarised, light settings): 3.4 min on 4 vCPUs (Intel Xeon).", "Together these used 8.3 vCPU-hours."]}}